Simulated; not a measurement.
{"series": "the Ga vacancy in a stack of HfO₂ on GaAs(110), by its depth at interface 2, the lower (110) face of GaAs under HfO₂", "what_changes": "its depth, and with it the local bonds and strain, and the potential of any built-in field, which in a glass is an accident of this small cell", "about": "These values are gathered from the members' own records, and the series may have further members that aren't given here. A pair of members is compared in the methods that have both. The methods disagree on it if two put it in opposite orders, each by more than any stated margin, and it's otherwise too close to tell if one is within that margin. Signs are counted likewise. A percentage is null where the mean size is within the margin. Agreement between methods doesn't show that they're right.", "quantities": [{"quantity": "the level +1/0, in eV over the valence edge of GaAs", "methods_and_checks": ["Plane-wave PAW DFT, with waves that fade out about a cutoff of 510 eV and end at 561, the one k-point (¼, ¼, ¼) and 0.01 eV of Gaussian smearing. The meta-GGA r²SCAN and the screened hybrid HSE06 each relaxed all the atoms, at a fixed lattice. Each cell is a periodic stack of 200 to 350 atoms or so, and a charge's images are corrected for in a model of layered dielectrics. Each charge has the lowest form that a search found near that site with the charge kept at the defect. Where a level lies outside the stack's gap, one of its charges is only metastable, and may lie several eV over a form that gives its carrier to the bands. A layer's band edges are calculated apart, in the same functional on a k-mesh, and lined up by the potential at its inner atoms. They are the bulk material's, and lack a thin layer's confinement, though a monolayer's are those of the lone sheet. A crystal's have r²SCAN's shift from spin–orbit coupling, which nothing else has, and a glass's lie in the tails of its bands. Against 10 measured levels of dangling bonds at Si and SiC under SiO₂, HSE06 was 0.58 eV off on average (28% of the gap). That failed our check, as it did no better between like cases than predicting no change. On Si its +1/0 levels were on average 0.31 eV too low (28%), and its 0/−1 levels 0.13 eV too high (12%). On SiC those of a C adatom over a second-layer C, which may not be the measured centre, were 2.01 eV too high (62%). Against 46 measured levels of main-group defects in bulk crystals, placed in the middle of such stacks' channels, HSE06 gave a value for 43, and was 0.13 eV off on average (7% of the gap). That missed our marks, but beat predicting no change between like cases. Against 24 measured levels of transition metals placed likewise, HSE06 was 0.18 eV off on average (13% of the gap). That passed our check. Against 9 measured levels in insulators, which are less surely assigned, HSE06 gave a value for 7, and was 0.54 eV off on average (8% of the insulator's calculated gap), mostly too low. That missed our marks, but beat predicting no change between like cases. Against 36 measured valence offsets at insulators, HSE06 was 0.73 eV off on average (36% of their size), mostly too low. That missed our marks, but beat predicting no change between like cases. HSE06's isotropic hyperfine couplings were a median of 22% from 9 measured ones. That missed our marks, but beat predicting no change between like cases. On HfO₂ on GaAs(110): Its faces' As was allowed to bond to the film's metal but not to O, which sets a large dipole. One As atom there is threefold. In HSE06 the film's bands, and probably its defects' levels with them, lie 1.1 eV lower against the channel than on a cation-terminated (001) face, and the barrier for electrons is 1.0 eV in place of 2.1."], "members": [{"member": "1.1 Å into the GaAs from interface 2, the lower (110) face of GaAs under HfO₂ (at Ga4, which was bonded to three As and one O)", "note": "In HSE06 these atoms have left their sites in the clean stack, by up to 1.8 Å: in charge −3, Hf200. The energies and levels of such a charge include that rearrangement. In HSE06's charge +1, 0 and −1 one of the stack's own H atoms has left its bond (Ga2–H104), which makes another defect. Its energy and levels include that reaction.", "HSE06": -0.06, "HISS": -0.06, "TASK": -0.44, "r²SCAN": -0.37}, {"member": "3.3 Å into the GaAs from interface 2, the lower (110) face of GaAs under HfO₂ (at Ga15, which was bonded to four As)", "note": "In HSE06 these two charges are never the lowest together. In HSE06's charge +3 and +1 a neighbouring As has moved into the vacant site and left its own, which makes another defect. So a level between such a charge and another joins two different defects. In HSE06 these atoms have left their sites in the clean stack, by up to 1.7 Å: in charge +2, As6. The energies and levels of such a charge include that rearrangement. In charge 0 the atoms ended in different forms in HSE06 and r²SCAN, so part of their difference is one of structure. A cell of twice the area moves HSE06's energy of charge +3 by -0.53 eV and +2 by -0.32 eV, so the values aren't converged to better than that. In a cell of twice the area, charge +3 and +2 relaxed to other bonds, which is part of its change there.", "HSE06": 0.84, "HISS": 1.03, "TASK": 0.52, "r²SCAN": 0.48}, {"member": "5.0 Å into the GaAs from interface 2, the lower (110) face of GaAs under HfO₂ (at Ga30, which was bonded to four As)", "note": "In HSE06 these two charges are never the lowest together. In HSE06's charge +3, +2, +1 and 0 a neighbouring As has moved into the vacant site and left its own, which makes another defect. So a level between such a charge and another joins two different defects. In charge 0 the atoms ended in different forms in HSE06 and r²SCAN, so part of their difference is one of structure.", "HISS": 1.11, "TASK": 0.77, "r²SCAN": 0.51}, {"member": "7.1 Å into the GaAs from interface 2, the lower (110) face of GaAs under HfO₂ (at Ga42, which was bonded to four As)", "note": "In HSE06 these two charges are never the lowest together. In HSE06's charge +3, +2, +1 and 0 a neighbouring As has moved into the vacant site and left its own, which makes another defect. So a level between such a charge and another joins two different defects. In charge 0 the atoms ended in different forms in HSE06 and r²SCAN, so part of their difference is one of structure.", "HSE06": 0.83, "HISS": 1.09, "TASK": 0.73, "r²SCAN": 0.28}]}, {"quantity": "the level 0/−1, in eV over the valence edge of GaAs", "methods_and_checks": ["Plane-wave PAW DFT, with waves that fade out about a cutoff of 510 eV and end at 561, the one k-point (¼, ¼, ¼) and 0.01 eV of Gaussian smearing. The meta-GGA r²SCAN and the screened hybrid HSE06 each relaxed all the atoms, at a fixed lattice. Each cell is a periodic stack of 200 to 350 atoms or so, and a charge's images are corrected for in a model of layered dielectrics. Each charge has the lowest form that a search found near that site with the charge kept at the defect. Where a level lies outside the stack's gap, one of its charges is only metastable, and may lie several eV over a form that gives its carrier to the bands. A layer's band edges are calculated apart, in the same functional on a k-mesh, and lined up by the potential at its inner atoms. They are the bulk material's, and lack a thin layer's confinement, though a monolayer's are those of the lone sheet. A crystal's have r²SCAN's shift from spin–orbit coupling, which nothing else has, and a glass's lie in the tails of its bands. Against 10 measured levels of dangling bonds at Si and SiC under SiO₂, HSE06 was 0.58 eV off on average (28% of the gap). That failed our check, as it did no better between like cases than predicting no change. On Si its +1/0 levels were on average 0.31 eV too low (28%), and its 0/−1 levels 0.13 eV too high (12%). On SiC those of a C adatom over a second-layer C, which may not be the measured centre, were 2.01 eV too high (62%). Against 46 measured levels of main-group defects in bulk crystals, placed in the middle of such stacks' channels, HSE06 gave a value for 43, and was 0.13 eV off on average (7% of the gap). That missed our marks, but beat predicting no change between like cases. Against 24 measured levels of transition metals placed likewise, HSE06 was 0.18 eV off on average (13% of the gap). That passed our check. Against 9 measured levels in insulators, which are less surely assigned, HSE06 gave a value for 7, and was 0.54 eV off on average (8% of the insulator's calculated gap), mostly too low. That missed our marks, but beat predicting no change between like cases. Against 36 measured valence offsets at insulators, HSE06 was 0.73 eV off on average (36% of their size), mostly too low. That missed our marks, but beat predicting no change between like cases. HSE06's isotropic hyperfine couplings were a median of 22% from 9 measured ones. That missed our marks, but beat predicting no change between like cases. On HfO₂ on GaAs(110): Its faces' As was allowed to bond to the film's metal but not to O, which sets a large dipole. One As atom there is threefold. In HSE06 the film's bands, and probably its defects' levels with them, lie 1.1 eV lower against the channel than on a cation-terminated (001) face, and the barrier for electrons is 1.0 eV in place of 2.1."], "members": [{"member": "1.1 Å into the GaAs from interface 2, the lower (110) face of GaAs under HfO₂ (at Ga4, which was bonded to three As and one O)", "note": "In HSE06 these atoms have left their sites in the clean stack, by up to 1.8 Å: in charge −3, Hf200. The energies and levels of such a charge include that rearrangement. In HSE06's charge +1, 0 and −1 one of the stack's own H atoms has left its bond (Ga2–H104), which makes another defect. Its energy and levels include that reaction.", "HSE06": 0.08, "HISS": 0.27, "TASK": -0.04, "r²SCAN": -0.08}, {"member": "3.3 Å into the GaAs from interface 2, the lower (110) face of GaAs under HfO₂ (at Ga15, which was bonded to four As)", "note": "In HSE06 these two charges are never the lowest together. In HSE06's charge +3 and +1 a neighbouring As has moved into the vacant site and left its own, which makes another defect. So a level between such a charge and another joins two different defects. In HSE06 these atoms have left their sites in the clean stack, by up to 1.7 Å: in charge +2, As6. The energies and levels of such a charge include that rearrangement. In charge 0 the atoms ended in different forms in HSE06 and r²SCAN, so part of their difference is one of structure. A cell of twice the area moves HSE06's energy of charge +3 by -0.53 eV and +2 by -0.32 eV, so the values aren't converged to better than that. In a cell of twice the area, charge +3 and +2 relaxed to other bonds, which is part of its change there.", "HSE06": 0.14, "HISS": 0.16, "TASK": -0.03, "r²SCAN": -0.13}, {"member": "5.0 Å into the GaAs from interface 2, the lower (110) face of GaAs under HfO₂ (at Ga30, which was bonded to four As)", "note": "In HSE06 these two charges are never the lowest together. In HSE06's charge +3, +2, +1 and 0 a neighbouring As has moved into the vacant site and left its own, which makes another defect. So a level between such a charge and another joins two different defects. In charge 0 the atoms ended in different forms in HSE06 and r²SCAN, so part of their difference is one of structure.", "HSE06": 0.27, "HISS": 0.18, "TASK": -0.16, "r²SCAN": -0.1}, {"member": "7.1 Å into the GaAs from interface 2, the lower (110) face of GaAs under HfO₂ (at Ga42, which was bonded to four As)", "note": "In HSE06 these two charges are never the lowest together. In HSE06's charge +3, +2, +1 and 0 a neighbouring As has moved into the vacant site and left its own, which makes another defect. So a level between such a charge and another joins two different defects. In charge 0 the atoms ended in different forms in HSE06 and r²SCAN, so part of their difference is one of structure.", "HSE06": 0.07, "HISS": 0.07, "TASK": -0.32, "r²SCAN": -0.06}], "agreement": {"margin": 0.05, "HISS against HSE06": {"on_each_member's_sign": {"agree": 4, "disagree": 0}, "on_each_pair's_order": {"agree": 2, "disagree": 2, "too_close_to_tell": 2}, "mean_difference": 0.03, "mean_absolute_difference_as_percent_of_the_mean_size": 53.6, "mean_absolute_difference_in_changes_between_members_as_percent_of_their_mean_size": 130.3}, "TASK against HSE06": {"on_each_member's_sign": {"agree": 0, "disagree": 2, "too_close_to_tell": 2}, "on_each_pair's_order": {"agree": 2, "disagree": 2, "too_close_to_tell": 2}, "mean_difference": -0.278, "mean_absolute_difference_as_percent_of_the_mean_size": 198.2, "mean_absolute_difference_in_changes_between_members_as_percent_of_their_mean_size": 174.2}, "r²SCAN against HSE06": {"on_each_member's_sign": {"agree": 0, "disagree": 4}, "on_each_pair's_order": {"agree": 0, "disagree": 1, "too_close_to_tell": 5}, "mean_difference": -0.233, "mean_absolute_difference_as_percent_of_the_mean_size": 166.1, "mean_absolute_difference_in_changes_between_members_as_percent_of_their_mean_size": 125.8}}}, {"quantity": "the level −1/−2, in eV over the valence edge of GaAs", "methods_and_checks": ["Plane-wave PAW DFT, with waves that fade out about a cutoff of 510 eV and end at 561, the one k-point (¼, ¼, ¼) and 0.01 eV of Gaussian smearing. The meta-GGA r²SCAN and the screened hybrid HSE06 each relaxed all the atoms, at a fixed lattice. Each cell is a periodic stack of 200 to 350 atoms or so, and a charge's images are corrected for in a model of layered dielectrics. Each charge has the lowest form that a search found near that site with the charge kept at the defect. Where a level lies outside the stack's gap, one of its charges is only metastable, and may lie several eV over a form that gives its carrier to the bands. A layer's band edges are calculated apart, in the same functional on a k-mesh, and lined up by the potential at its inner atoms. They are the bulk material's, and lack a thin layer's confinement, though a monolayer's are those of the lone sheet. A crystal's have r²SCAN's shift from spin–orbit coupling, which nothing else has, and a glass's lie in the tails of its bands. Against 10 measured levels of dangling bonds at Si and SiC under SiO₂, HSE06 was 0.58 eV off on average (28% of the gap). That failed our check, as it did no better between like cases than predicting no change. On Si its +1/0 levels were on average 0.31 eV too low (28%), and its 0/−1 levels 0.13 eV too high (12%). On SiC those of a C adatom over a second-layer C, which may not be the measured centre, were 2.01 eV too high (62%). Against 46 measured levels of main-group defects in bulk crystals, placed in the middle of such stacks' channels, HSE06 gave a value for 43, and was 0.13 eV off on average (7% of the gap). That missed our marks, but beat predicting no change between like cases. Against 24 measured levels of transition metals placed likewise, HSE06 was 0.18 eV off on average (13% of the gap). That passed our check. Against 9 measured levels in insulators, which are less surely assigned, HSE06 gave a value for 7, and was 0.54 eV off on average (8% of the insulator's calculated gap), mostly too low. That missed our marks, but beat predicting no change between like cases. Against 36 measured valence offsets at insulators, HSE06 was 0.73 eV off on average (36% of their size), mostly too low. That missed our marks, but beat predicting no change between like cases. HSE06's isotropic hyperfine couplings were a median of 22% from 9 measured ones. That missed our marks, but beat predicting no change between like cases. On HfO₂ on GaAs(110): Its faces' As was allowed to bond to the film's metal but not to O, which sets a large dipole. One As atom there is threefold. In HSE06 the film's bands, and probably its defects' levels with them, lie 1.1 eV lower against the channel than on a cation-terminated (001) face, and the barrier for electrons is 1.0 eV in place of 2.1."], "members": [{"member": "1.1 Å into the GaAs from interface 2, the lower (110) face of GaAs under HfO₂ (at Ga4, which was bonded to three As and one O)", "note": "In HSE06 these two charges are never the lowest together. In HSE06 these atoms have left their sites in the clean stack, by up to 1.8 Å: in charge −3, Hf200. The energies and levels of such a charge include that rearrangement. In HSE06's charge +1, 0 and −1 one of the stack's own H atoms has left its bond (Ga2–H104), which makes another defect. Its energy and levels include that reaction.", "HSE06": 1.55, "HISS": 1.71, "TASK": 1.27, "r²SCAN": 1.17}, {"member": "3.3 Å into the GaAs from interface 2, the lower (110) face of GaAs under HfO₂ (at Ga15, which was bonded to four As)", "note": "In HSE06 these two charges are never the lowest together. In HSE06's charge +3 and +1 a neighbouring As has moved into the vacant site and left its own, which makes another defect. So a level between such a charge and another joins two different defects. In HSE06 these atoms have left their sites in the clean stack, by up to 1.7 Å: in charge +2, As6. The energies and levels of such a charge include that rearrangement. In charge 0 the atoms ended in different forms in HSE06 and r²SCAN, so part of their difference is one of structure. A cell of twice the area moves HSE06's energy of charge +3 by -0.53 eV and +2 by -0.32 eV, so the values aren't converged to better than that. In a cell of twice the area, charge +3 and +2 relaxed to other bonds, which is part of its change there.", "HSE06": 0.33, "HISS": 0.59, "TASK": 0.26, "r²SCAN": 0.14}, {"member": "5.0 Å into the GaAs from interface 2, the lower (110) face of GaAs under HfO₂ (at Ga30, which was bonded to four As)", "note": "In HSE06 these two charges are never the lowest together. In HSE06's charge +3, +2, +1 and 0 a neighbouring As has moved into the vacant site and left its own, which makes another defect. So a level between such a charge and another joins two different defects. In charge 0 the atoms ended in different forms in HSE06 and r²SCAN, so part of their difference is one of structure.", "HSE06": 0.36, "HISS": 0.6, "TASK": 0.31, "r²SCAN": 0.18}, {"member": "7.1 Å into the GaAs from interface 2, the lower (110) face of GaAs under HfO₂ (at Ga42, which was bonded to four As)", "note": "In HSE06 these two charges are never the lowest together. In HSE06's charge +3, +2, +1 and 0 a neighbouring As has moved into the vacant site and left its own, which makes another defect. So a level between such a charge and another joins two different defects. In charge 0 the atoms ended in different forms in HSE06 and r²SCAN, so part of their difference is one of structure.", "HSE06": 0.35, "HISS": 0.58, "TASK": 0.32, "r²SCAN": 0.16}], "agreement": {"margin": 0.05, "HISS against HSE06": {"on_each_member's_sign": {"agree": 4, "disagree": 0}, "on_each_pair's_order": {"agree": 3, "disagree": 0, "too_close_to_tell": 3}, "mean_difference": 0.222, "mean_absolute_difference_as_percent_of_the_mean_size": 34.4, "mean_absolute_difference_in_changes_between_members_as_percent_of_their_mean_size": 8.4}, "TASK against HSE06": {"on_each_member's_sign": {"agree": 4, "disagree": 0}, "on_each_pair's_order": {"agree": 3, "disagree": 0, "too_close_to_tell": 3}, "mean_difference": -0.107, "mean_absolute_difference_as_percent_of_the_mean_size": 16.6, "mean_absolute_difference_in_changes_between_members_as_percent_of_their_mean_size": 21.0}, "r²SCAN against HSE06": {"on_each_member's_sign": {"agree": 4, "disagree": 0}, "on_each_pair's_order": {"agree": 3, "disagree": 0, "too_close_to_tell": 3}, "mean_difference": -0.235, "mean_absolute_difference_as_percent_of_the_mean_size": 36.3, "mean_absolute_difference_in_changes_between_members_as_percent_of_their_mean_size": 16.3}}}, {"quantity": "the level −2/−3, in eV over the valence edge of GaAs", "methods_and_checks": ["Plane-wave PAW DFT, with waves that fade out about a cutoff of 510 eV and end at 561, the one k-point (¼, ¼, ¼) and 0.01 eV of Gaussian smearing. The meta-GGA r²SCAN and the screened hybrid HSE06 each relaxed all the atoms, at a fixed lattice. Each cell is a periodic stack of 200 to 350 atoms or so, and a charge's images are corrected for in a model of layered dielectrics. Each charge has the lowest form that a search found near that site with the charge kept at the defect. Where a level lies outside the stack's gap, one of its charges is only metastable, and may lie several eV over a form that gives its carrier to the bands. A layer's band edges are calculated apart, in the same functional on a k-mesh, and lined up by the potential at its inner atoms. They are the bulk material's, and lack a thin layer's confinement, though a monolayer's are those of the lone sheet. A crystal's have r²SCAN's shift from spin–orbit coupling, which nothing else has, and a glass's lie in the tails of its bands. Against 10 measured levels of dangling bonds at Si and SiC under SiO₂, HSE06 was 0.58 eV off on average (28% of the gap). That failed our check, as it did no better between like cases than predicting no change. On Si its +1/0 levels were on average 0.31 eV too low (28%), and its 0/−1 levels 0.13 eV too high (12%). On SiC those of a C adatom over a second-layer C, which may not be the measured centre, were 2.01 eV too high (62%). Against 46 measured levels of main-group defects in bulk crystals, placed in the middle of such stacks' channels, HSE06 gave a value for 43, and was 0.13 eV off on average (7% of the gap). That missed our marks, but beat predicting no change between like cases. Against 24 measured levels of transition metals placed likewise, HSE06 was 0.18 eV off on average (13% of the gap). That passed our check. Against 9 measured levels in insulators, which are less surely assigned, HSE06 gave a value for 7, and was 0.54 eV off on average (8% of the insulator's calculated gap), mostly too low. That missed our marks, but beat predicting no change between like cases. Against 36 measured valence offsets at insulators, HSE06 was 0.73 eV off on average (36% of their size), mostly too low. That missed our marks, but beat predicting no change between like cases. HSE06's isotropic hyperfine couplings were a median of 22% from 9 measured ones. That missed our marks, but beat predicting no change between like cases. On HfO₂ on GaAs(110): Its faces' As was allowed to bond to the film's metal but not to O, which sets a large dipole. One As atom there is threefold. In HSE06 the film's bands, and probably its defects' levels with them, lie 1.1 eV lower against the channel than on a cation-terminated (001) face, and the barrier for electrons is 1.0 eV in place of 2.1."], "members": [{"member": "1.1 Å into the GaAs from interface 2, the lower (110) face of GaAs under HfO₂ (at Ga4, which was bonded to three As and one O)", "note": "In HSE06 these two charges are never the lowest together. In HSE06 these atoms have left their sites in the clean stack, by up to 1.8 Å: in charge −3, Hf200. The energies and levels of such a charge include that rearrangement. In HSE06's charge +1, 0 and −1 one of the stack's own H atoms has left its bond (Ga2–H104), which makes another defect. Its energy and levels include that reaction.", "HSE06": 0.43, "HISS": 0.73, "TASK": 0.05, "r²SCAN": 0.25}, {"member": "3.3 Å into the GaAs from interface 2, the lower (110) face of GaAs under HfO₂ (at Ga15, which was bonded to four As)", "note": "In HSE06's charge +3 and +1 a neighbouring As has moved into the vacant site and left its own, which makes another defect. So a level between such a charge and another joins two different defects. In HSE06 these atoms have left their sites in the clean stack, by up to 1.7 Å: in charge +2, As6. The energies and levels of such a charge include that rearrangement. In charge 0 the atoms ended in different forms in HSE06 and r²SCAN, so part of their difference is one of structure. A cell of twice the area moves HSE06's energy of charge +3 by -0.53 eV and +2 by -0.32 eV, so the values aren't converged to better than that. In a cell of twice the area, charge +3 and +2 relaxed to other bonds, which is part of its change there.", "HISS": 0.86, "TASK": 0.57, "r²SCAN": 0.48}, {"member": "5.0 Å into the GaAs from interface 2, the lower (110) face of GaAs under HfO₂ (at Ga30, which was bonded to four As)", "note": "In HSE06's charge +3, +2, +1 and 0 a neighbouring As has moved into the vacant site and left its own, which makes another defect. So a level between such a charge and another joins two different defects. In charge 0 the atoms ended in different forms in HSE06 and r²SCAN, so part of their difference is one of structure.", "HSE06": 0.7, "HISS": 0.95, "TASK": 0.65, "r²SCAN": 0.52}, {"member": "7.1 Å into the GaAs from interface 2, the lower (110) face of GaAs under HfO₂ (at Ga42, which was bonded to four As)", "note": "In HSE06's charge +3, +2, +1 and 0 a neighbouring As has moved into the vacant site and left its own, which makes another defect. So a level between such a charge and another joins two different defects. In charge 0 the atoms ended in different forms in HSE06 and r²SCAN, so part of their difference is one of structure.", "r²SCAN": 0.5}]}, {"quantity": "the formation energy of charge +1, in eV, with atoms exchanged with their elements and the Fermi level at the valence edge of GaAs", "methods_and_checks": ["Plane-wave PAW DFT, with waves that fade out about a cutoff of 510 eV and end at 561, the one k-point (¼, ¼, ¼) and 0.01 eV of Gaussian smearing. The meta-GGA r²SCAN and the screened hybrid HSE06 each relaxed all the atoms, at a fixed lattice. Each cell is a periodic stack of 200 to 350 atoms or so, and a charge's images are corrected for in a model of layered dielectrics. Each charge has the lowest form that a search found near that site with the charge kept at the defect. Where a level lies outside the stack's gap, one of its charges is only metastable, and may lie several eV over a form that gives its carrier to the bands. A layer's band edges are calculated apart, in the same functional on a k-mesh, and lined up by the potential at its inner atoms. They are the bulk material's, and lack a thin layer's confinement, though a monolayer's are those of the lone sheet. A crystal's have r²SCAN's shift from spin–orbit coupling, which nothing else has, and a glass's lie in the tails of its bands. Against 10 measured levels of dangling bonds at Si and SiC under SiO₂, HSE06 was 0.58 eV off on average (28% of the gap). That failed our check, as it did no better between like cases than predicting no change. On Si its +1/0 levels were on average 0.31 eV too low (28%), and its 0/−1 levels 0.13 eV too high (12%). On SiC those of a C adatom over a second-layer C, which may not be the measured centre, were 2.01 eV too high (62%). Against 46 measured levels of main-group defects in bulk crystals, placed in the middle of such stacks' channels, HSE06 gave a value for 43, and was 0.13 eV off on average (7% of the gap). That missed our marks, but beat predicting no change between like cases. Against 24 measured levels of transition metals placed likewise, HSE06 was 0.18 eV off on average (13% of the gap). That passed our check. Against 9 measured levels in insulators, which are less surely assigned, HSE06 gave a value for 7, and was 0.54 eV off on average (8% of the insulator's calculated gap), mostly too low. That missed our marks, but beat predicting no change between like cases. Against 36 measured valence offsets at insulators, HSE06 was 0.73 eV off on average (36% of their size), mostly too low. That missed our marks, but beat predicting no change between like cases. HSE06's isotropic hyperfine couplings were a median of 22% from 9 measured ones. That missed our marks, but beat predicting no change between like cases. On HfO₂ on GaAs(110): Its faces' As was allowed to bond to the film's metal but not to O, which sets a large dipole. One As atom there is threefold. In HSE06 the film's bands, and probably its defects' levels with them, lie 1.1 eV lower against the channel than on a cation-terminated (001) face, and the barrier for electrons is 1.0 eV in place of 2.1."], "members": [{"member": "1.1 Å into the GaAs from interface 2, the lower (110) face of GaAs under HfO₂ (at Ga4, which was bonded to three As and one O)", "note": "In HSE06 these atoms have left their sites in the clean stack, by up to 1.8 Å: in charge −3, Hf200. The energies and levels of such a charge include that rearrangement. In HSE06's charge +1, 0 and −1 one of the stack's own H atoms has left its bond (Ga2–H104), which makes another defect. Its energy and levels include that reaction.", "HSE06": 2.6, "HISS": 2.87, "r²SCAN": 2.86}, {"member": "3.3 Å into the GaAs from interface 2, the lower (110) face of GaAs under HfO₂ (at Ga15, which was bonded to four As)", "note": "In HSE06's charge +3 and +1 a neighbouring As has moved into the vacant site and left its own, which makes another defect. So a level between such a charge and another joins two different defects. In HSE06 these atoms have left their sites in the clean stack, by up to 1.7 Å: in charge +2, As6. The energies and levels of such a charge include that rearrangement. In charge 0 the atoms ended in different forms in HSE06 and r²SCAN, so part of their difference is one of structure. A cell of twice the area moves HSE06's energy of charge +3 by -0.53 eV and +2 by -0.32 eV, so the values aren't converged to better than that. In a cell of twice the area, charge +3 and +2 relaxed to other bonds, which is part of its change there.", "HSE06": 2.84, "HISS": 3.18, "r²SCAN": 3.09}, {"member": "5.0 Å into the GaAs from interface 2, the lower (110) face of GaAs under HfO₂ (at Ga30, which was bonded to four As)", "note": "In HSE06's charge +3, +2, +1 and 0 a neighbouring As has moved into the vacant site and left its own, which makes another defect. So a level between such a charge and another joins two different defects. In charge 0 the atoms ended in different forms in HSE06 and r²SCAN, so part of their difference is one of structure.", "HSE06": 3.11, "HISS": 3.48, "r²SCAN": 3.36}, {"member": "7.1 Å into the GaAs from interface 2, the lower (110) face of GaAs under HfO₂ (at Ga42, which was bonded to four As)", "note": "In HSE06's charge +3, +2, +1 and 0 a neighbouring As has moved into the vacant site and left its own, which makes another defect. So a level between such a charge and another joins two different defects. In charge 0 the atoms ended in different forms in HSE06 and r²SCAN, so part of their difference is one of structure.", "HSE06": 3.29, "HISS": 3.67, "r²SCAN": 3.55}], "agreement": {"margin": 0.05, "all methods": {"on_each_member's_sign": {"agree": 4, "disagree": 0}, "on_each_pair's_order": {"agree": 6, "disagree": 0}}, "HISS against HSE06": {"on_each_member's_sign": {"agree": 4, "disagree": 0}, "on_each_pair's_order": {"agree": 6, "disagree": 0}, "mean_difference": 0.34, "mean_absolute_difference_as_percent_of_the_mean_size": 11.5, "mean_absolute_difference_in_changes_between_members_as_percent_of_their_mean_size": 15.4}, "r²SCAN against HSE06": {"on_each_member's_sign": {"agree": 4, "disagree": 0}, "on_each_pair's_order": {"agree": 6, "disagree": 0}, "mean_difference": 0.255, "mean_absolute_difference_as_percent_of_the_mean_size": 8.6, "mean_absolute_difference_in_changes_between_members_as_percent_of_their_mean_size": 1.7}}}, {"quantity": "the formation energy of charge 0, in eV, with atoms exchanged with their elements", "methods_and_checks": ["Plane-wave PAW DFT, with waves that fade out about a cutoff of 510 eV and end at 561, the one k-point (¼, ¼, ¼) and 0.01 eV of Gaussian smearing. The meta-GGA r²SCAN and the screened hybrid HSE06 each relaxed all the atoms, at a fixed lattice. Each cell is a periodic stack of 200 to 350 atoms or so, and a charge's images are corrected for in a model of layered dielectrics. Each charge has the lowest form that a search found near that site with the charge kept at the defect. Where a level lies outside the stack's gap, one of its charges is only metastable, and may lie several eV over a form that gives its carrier to the bands. A layer's band edges are calculated apart, in the same functional on a k-mesh, and lined up by the potential at its inner atoms. They are the bulk material's, and lack a thin layer's confinement, though a monolayer's are those of the lone sheet. A crystal's have r²SCAN's shift from spin–orbit coupling, which nothing else has, and a glass's lie in the tails of its bands. Against 10 measured levels of dangling bonds at Si and SiC under SiO₂, HSE06 was 0.58 eV off on average (28% of the gap). That failed our check, as it did no better between like cases than predicting no change. On Si its +1/0 levels were on average 0.31 eV too low (28%), and its 0/−1 levels 0.13 eV too high (12%). On SiC those of a C adatom over a second-layer C, which may not be the measured centre, were 2.01 eV too high (62%). Against 46 measured levels of main-group defects in bulk crystals, placed in the middle of such stacks' channels, HSE06 gave a value for 43, and was 0.13 eV off on average (7% of the gap). That missed our marks, but beat predicting no change between like cases. Against 24 measured levels of transition metals placed likewise, HSE06 was 0.18 eV off on average (13% of the gap). That passed our check. Against 9 measured levels in insulators, which are less surely assigned, HSE06 gave a value for 7, and was 0.54 eV off on average (8% of the insulator's calculated gap), mostly too low. That missed our marks, but beat predicting no change between like cases. Against 36 measured valence offsets at insulators, HSE06 was 0.73 eV off on average (36% of their size), mostly too low. That missed our marks, but beat predicting no change between like cases. HSE06's isotropic hyperfine couplings were a median of 22% from 9 measured ones. That missed our marks, but beat predicting no change between like cases. On HfO₂ on GaAs(110): Its faces' As was allowed to bond to the film's metal but not to O, which sets a large dipole. One As atom there is threefold. In HSE06 the film's bands, and probably its defects' levels with them, lie 1.1 eV lower against the channel than on a cation-terminated (001) face, and the barrier for electrons is 1.0 eV in place of 2.1."], "members": [{"member": "1.1 Å into the GaAs from interface 2, the lower (110) face of GaAs under HfO₂ (at Ga4, which was bonded to three As and one O)", "note": "In HSE06 these atoms have left their sites in the clean stack, by up to 1.8 Å: in charge −3, Hf200. The energies and levels of such a charge include that rearrangement. In HSE06's charge +1, 0 and −1 one of the stack's own H atoms has left its bond (Ga2–H104), which makes another defect. Its energy and levels include that reaction.", "HSE06": 2.54, "HISS": 2.81, "r²SCAN": 2.49}, {"member": "3.3 Å into the GaAs from interface 2, the lower (110) face of GaAs under HfO₂ (at Ga15, which was bonded to four As)", "note": "In HSE06's charge +3 and +1 a neighbouring As has moved into the vacant site and left its own, which makes another defect. So a level between such a charge and another joins two different defects. In HSE06 these atoms have left their sites in the clean stack, by up to 1.7 Å: in charge +2, As6. The energies and levels of such a charge include that rearrangement. In charge 0 the atoms ended in different forms in HSE06 and r²SCAN, so part of their difference is one of structure. A cell of twice the area moves HSE06's energy of charge +3 by -0.53 eV and +2 by -0.32 eV, so the values aren't converged to better than that. In a cell of twice the area, charge +3 and +2 relaxed to other bonds, which is part of its change there.", "HSE06": 3.68, "HISS": 4.21, "r²SCAN": 3.56}, {"member": "5.0 Å into the GaAs from interface 2, the lower (110) face of GaAs under HfO₂ (at Ga30, which was bonded to four As)", "note": "In HSE06's charge +3, +2, +1 and 0 a neighbouring As has moved into the vacant site and left its own, which makes another defect. So a level between such a charge and another joins two different defects. In charge 0 the atoms ended in different forms in HSE06 and r²SCAN, so part of their difference is one of structure.", "HSE06": 3.93, "HISS": 4.59, "r²SCAN": 3.87}, {"member": "7.1 Å into the GaAs from interface 2, the lower (110) face of GaAs under HfO₂ (at Ga42, which was bonded to four As)", "note": "In HSE06's charge +3, +2, +1 and 0 a neighbouring As has moved into the vacant site and left its own, which makes another defect. So a level between such a charge and another joins two different defects. In charge 0 the atoms ended in different forms in HSE06 and r²SCAN, so part of their difference is one of structure.", "HSE06": 4.13, "HISS": 4.75, "r²SCAN": 3.82}], "agreement": {"margin": 0.05, "all methods": {"on_each_member's_sign": {"agree": 4, "disagree": 0}, "on_each_pair's_order": {"agree": 5, "disagree": 0, "too_close_to_tell": 1}}, "HISS against HSE06": {"on_each_member's_sign": {"agree": 4, "disagree": 0}, "on_each_pair's_order": {"agree": 6, "disagree": 0}, "mean_difference": 0.52, "mean_absolute_difference_as_percent_of_the_mean_size": 14.6, "mean_absolute_difference_in_changes_between_members_as_percent_of_their_mean_size": 25.1}, "r²SCAN against HSE06": {"on_each_member's_sign": {"agree": 4, "disagree": 0}, "on_each_pair's_order": {"agree": 5, "disagree": 0, "too_close_to_tell": 1}, "mean_difference": -0.135, "mean_absolute_difference_as_percent_of_the_mean_size": 3.8, "mean_absolute_difference_in_changes_between_members_as_percent_of_their_mean_size": 16.7}}}, {"quantity": "the formation energy of charge −1, in eV, with atoms exchanged with their elements and the Fermi level at the valence edge of GaAs", "methods_and_checks": ["Plane-wave PAW DFT, with waves that fade out about a cutoff of 510 eV and end at 561, the one k-point (¼, ¼, ¼) and 0.01 eV of Gaussian smearing. The meta-GGA r²SCAN and the screened hybrid HSE06 each relaxed all the atoms, at a fixed lattice. Each cell is a periodic stack of 200 to 350 atoms or so, and a charge's images are corrected for in a model of layered dielectrics. Each charge has the lowest form that a search found near that site with the charge kept at the defect. Where a level lies outside the stack's gap, one of its charges is only metastable, and may lie several eV over a form that gives its carrier to the bands. A layer's band edges are calculated apart, in the same functional on a k-mesh, and lined up by the potential at its inner atoms. They are the bulk material's, and lack a thin layer's confinement, though a monolayer's are those of the lone sheet. A crystal's have r²SCAN's shift from spin–orbit coupling, which nothing else has, and a glass's lie in the tails of its bands. Against 10 measured levels of dangling bonds at Si and SiC under SiO₂, HSE06 was 0.58 eV off on average (28% of the gap). That failed our check, as it did no better between like cases than predicting no change. On Si its +1/0 levels were on average 0.31 eV too low (28%), and its 0/−1 levels 0.13 eV too high (12%). On SiC those of a C adatom over a second-layer C, which may not be the measured centre, were 2.01 eV too high (62%). Against 46 measured levels of main-group defects in bulk crystals, placed in the middle of such stacks' channels, HSE06 gave a value for 43, and was 0.13 eV off on average (7% of the gap). That missed our marks, but beat predicting no change between like cases. Against 24 measured levels of transition metals placed likewise, HSE06 was 0.18 eV off on average (13% of the gap). That passed our check. Against 9 measured levels in insulators, which are less surely assigned, HSE06 gave a value for 7, and was 0.54 eV off on average (8% of the insulator's calculated gap), mostly too low. That missed our marks, but beat predicting no change between like cases. Against 36 measured valence offsets at insulators, HSE06 was 0.73 eV off on average (36% of their size), mostly too low. That missed our marks, but beat predicting no change between like cases. HSE06's isotropic hyperfine couplings were a median of 22% from 9 measured ones. That missed our marks, but beat predicting no change between like cases. On HfO₂ on GaAs(110): Its faces' As was allowed to bond to the film's metal but not to O, which sets a large dipole. One As atom there is threefold. In HSE06 the film's bands, and probably its defects' levels with them, lie 1.1 eV lower against the channel than on a cation-terminated (001) face, and the barrier for electrons is 1.0 eV in place of 2.1."], "members": [{"member": "1.1 Å into the GaAs from interface 2, the lower (110) face of GaAs under HfO₂ (at Ga4, which was bonded to three As and one O)", "note": "In HSE06 these atoms have left their sites in the clean stack, by up to 1.8 Å: in charge −3, Hf200. The energies and levels of such a charge include that rearrangement. In HSE06's charge +1, 0 and −1 one of the stack's own H atoms has left its bond (Ga2–H104), which makes another defect. Its energy and levels include that reaction.", "HSE06": 2.62, "HISS": 3.08, "r²SCAN": 2.41}, {"member": "3.3 Å into the GaAs from interface 2, the lower (110) face of GaAs under HfO₂ (at Ga15, which was bonded to four As)", "note": "In HSE06's charge +3 and +1 a neighbouring As has moved into the vacant site and left its own, which makes another defect. So a level between such a charge and another joins two different defects. In HSE06 these atoms have left their sites in the clean stack, by up to 1.7 Å: in charge +2, As6. The energies and levels of such a charge include that rearrangement. In charge 0 the atoms ended in different forms in HSE06 and r²SCAN, so part of their difference is one of structure. A cell of twice the area moves HSE06's energy of charge +3 by -0.53 eV and +2 by -0.32 eV, so the values aren't converged to better than that. In a cell of twice the area, charge +3 and +2 relaxed to other bonds, which is part of its change there.", "HSE06": 3.82, "HISS": 4.37, "r²SCAN": 3.43}, {"member": "5.0 Å into the GaAs from interface 2, the lower (110) face of GaAs under HfO₂ (at Ga30, which was bonded to four As)", "note": "In HSE06's charge +3, +2, +1 and 0 a neighbouring As has moved into the vacant site and left its own, which makes another defect. So a level between such a charge and another joins two different defects. In charge 0 the atoms ended in different forms in HSE06 and r²SCAN, so part of their difference is one of structure.", "HSE06": 4.2, "HISS": 4.77, "r²SCAN": 3.77}, {"member": "7.1 Å into the GaAs from interface 2, the lower (110) face of GaAs under HfO₂ (at Ga42, which was bonded to four As)", "note": "In HSE06's charge +3, +2, +1 and 0 a neighbouring As has moved into the vacant site and left its own, which makes another defect. So a level between such a charge and another joins two different defects. In charge 0 the atoms ended in different forms in HSE06 and r²SCAN, so part of their difference is one of structure.", "HSE06": 4.2, "HISS": 4.82, "r²SCAN": 3.77}], "agreement": {"margin": 0.05, "all methods": {"on_each_member's_sign": {"agree": 4, "disagree": 0}, "on_each_pair's_order": {"agree": 5, "disagree": 0, "too_close_to_tell": 1}}, "HISS against HSE06": {"on_each_member's_sign": {"agree": 4, "disagree": 0}, "on_each_pair's_order": {"agree": 5, "disagree": 0, "too_close_to_tell": 1}, "mean_difference": 0.55, "mean_absolute_difference_as_percent_of_the_mean_size": 14.8, "mean_absolute_difference_in_changes_between_members_as_percent_of_their_mean_size": 9.8}, "r²SCAN against HSE06": {"on_each_member's_sign": {"agree": 4, "disagree": 0}, "on_each_pair's_order": {"agree": 5, "disagree": 0, "too_close_to_tell": 1}, "mean_difference": -0.365, "mean_absolute_difference_as_percent_of_the_mean_size": 9.8, "mean_absolute_difference_in_changes_between_members_as_percent_of_their_mean_size": 13.7}}}, {"quantity": "the formation energy of charge −2, in eV, with atoms exchanged with their elements and the Fermi level at the valence edge of GaAs", "methods_and_checks": ["Plane-wave PAW DFT, with waves that fade out about a cutoff of 510 eV and end at 561, the one k-point (¼, ¼, ¼) and 0.01 eV of Gaussian smearing. The meta-GGA r²SCAN and the screened hybrid HSE06 each relaxed all the atoms, at a fixed lattice. Each cell is a periodic stack of 200 to 350 atoms or so, and a charge's images are corrected for in a model of layered dielectrics. Each charge has the lowest form that a search found near that site with the charge kept at the defect. Where a level lies outside the stack's gap, one of its charges is only metastable, and may lie several eV over a form that gives its carrier to the bands. A layer's band edges are calculated apart, in the same functional on a k-mesh, and lined up by the potential at its inner atoms. They are the bulk material's, and lack a thin layer's confinement, though a monolayer's are those of the lone sheet. A crystal's have r²SCAN's shift from spin–orbit coupling, which nothing else has, and a glass's lie in the tails of its bands. Against 10 measured levels of dangling bonds at Si and SiC under SiO₂, HSE06 was 0.58 eV off on average (28% of the gap). That failed our check, as it did no better between like cases than predicting no change. On Si its +1/0 levels were on average 0.31 eV too low (28%), and its 0/−1 levels 0.13 eV too high (12%). On SiC those of a C adatom over a second-layer C, which may not be the measured centre, were 2.01 eV too high (62%). Against 46 measured levels of main-group defects in bulk crystals, placed in the middle of such stacks' channels, HSE06 gave a value for 43, and was 0.13 eV off on average (7% of the gap). That missed our marks, but beat predicting no change between like cases. Against 24 measured levels of transition metals placed likewise, HSE06 was 0.18 eV off on average (13% of the gap). That passed our check. Against 9 measured levels in insulators, which are less surely assigned, HSE06 gave a value for 7, and was 0.54 eV off on average (8% of the insulator's calculated gap), mostly too low. That missed our marks, but beat predicting no change between like cases. Against 36 measured valence offsets at insulators, HSE06 was 0.73 eV off on average (36% of their size), mostly too low. That missed our marks, but beat predicting no change between like cases. HSE06's isotropic hyperfine couplings were a median of 22% from 9 measured ones. That missed our marks, but beat predicting no change between like cases. On HfO₂ on GaAs(110): Its faces' As was allowed to bond to the film's metal but not to O, which sets a large dipole. One As atom there is threefold. In HSE06 the film's bands, and probably its defects' levels with them, lie 1.1 eV lower against the channel than on a cation-terminated (001) face, and the barrier for electrons is 1.0 eV in place of 2.1."], "members": [{"member": "1.1 Å into the GaAs from interface 2, the lower (110) face of GaAs under HfO₂ (at Ga4, which was bonded to three As and one O)", "note": "In HSE06 these atoms have left their sites in the clean stack, by up to 1.8 Å: in charge −3, Hf200. The energies and levels of such a charge include that rearrangement. In HSE06's charge +1, 0 and −1 one of the stack's own H atoms has left its bond (Ga2–H104), which makes another defect. Its energy and levels include that reaction.", "HSE06": 4.17, "HISS": 4.79, "r²SCAN": 3.58}, {"member": "3.3 Å into the GaAs from interface 2, the lower (110) face of GaAs under HfO₂ (at Ga15, which was bonded to four As)", "note": "In HSE06's charge +3 and +1 a neighbouring As has moved into the vacant site and left its own, which makes another defect. So a level between such a charge and another joins two different defects. In HSE06 these atoms have left their sites in the clean stack, by up to 1.7 Å: in charge +2, As6. The energies and levels of such a charge include that rearrangement. In charge 0 the atoms ended in different forms in HSE06 and r²SCAN, so part of their difference is one of structure. A cell of twice the area moves HSE06's energy of charge +3 by -0.53 eV and +2 by -0.32 eV, so the values aren't converged to better than that. In a cell of twice the area, charge +3 and +2 relaxed to other bonds, which is part of its change there.", "HSE06": 4.15, "HISS": 4.95, "r²SCAN": 3.57}, {"member": "5.0 Å into the GaAs from interface 2, the lower (110) face of GaAs under HfO₂ (at Ga30, which was bonded to four As)", "note": "In HSE06's charge +3, +2, +1 and 0 a neighbouring As has moved into the vacant site and left its own, which makes another defect. So a level between such a charge and another joins two different defects. In charge 0 the atoms ended in different forms in HSE06 and r²SCAN, so part of their difference is one of structure.", "HSE06": 4.56, "HISS": 5.37, "r²SCAN": 3.94}, {"member": "7.1 Å into the GaAs from interface 2, the lower (110) face of GaAs under HfO₂ (at Ga42, which was bonded to four As)", "note": "In HSE06's charge +3, +2, +1 and 0 a neighbouring As has moved into the vacant site and left its own, which makes another defect. So a level between such a charge and another joins two different defects. In charge 0 the atoms ended in different forms in HSE06 and r²SCAN, so part of their difference is one of structure.", "HSE06": 4.55, "HISS": 5.4, "r²SCAN": 3.93}], "agreement": {"margin": 0.05, "all methods": {"on_each_member's_sign": {"agree": 4, "disagree": 0}, "on_each_pair's_order": {"agree": 4, "disagree": 0, "too_close_to_tell": 2}}, "HISS against HSE06": {"on_each_member's_sign": {"agree": 4, "disagree": 0}, "on_each_pair's_order": {"agree": 4, "disagree": 0, "too_close_to_tell": 2}, "mean_difference": 0.77, "mean_absolute_difference_as_percent_of_the_mean_size": 17.7, "mean_absolute_difference_in_changes_between_members_as_percent_of_their_mean_size": 43.5}, "r²SCAN against HSE06": {"on_each_member's_sign": {"agree": 4, "disagree": 0}, "on_each_pair's_order": {"agree": 4, "disagree": 0, "too_close_to_tell": 2}, "mean_difference": -0.602, "mean_absolute_difference_as_percent_of_the_mean_size": 13.8, "mean_absolute_difference_in_changes_between_members_as_percent_of_their_mean_size": 9.3}}}, {"quantity": "the formation energy of charge −3, in eV, with atoms exchanged with their elements and the Fermi level at the valence edge of GaAs", "methods_and_checks": ["Plane-wave PAW DFT, with waves that fade out about a cutoff of 510 eV and end at 561, the one k-point (¼, ¼, ¼) and 0.01 eV of Gaussian smearing. The meta-GGA r²SCAN and the screened hybrid HSE06 each relaxed all the atoms, at a fixed lattice. Each cell is a periodic stack of 200 to 350 atoms or so, and a charge's images are corrected for in a model of layered dielectrics. Each charge has the lowest form that a search found near that site with the charge kept at the defect. Where a level lies outside the stack's gap, one of its charges is only metastable, and may lie several eV over a form that gives its carrier to the bands. A layer's band edges are calculated apart, in the same functional on a k-mesh, and lined up by the potential at its inner atoms. They are the bulk material's, and lack a thin layer's confinement, though a monolayer's are those of the lone sheet. A crystal's have r²SCAN's shift from spin–orbit coupling, which nothing else has, and a glass's lie in the tails of its bands. Against 10 measured levels of dangling bonds at Si and SiC under SiO₂, HSE06 was 0.58 eV off on average (28% of the gap). That failed our check, as it did no better between like cases than predicting no change. On Si its +1/0 levels were on average 0.31 eV too low (28%), and its 0/−1 levels 0.13 eV too high (12%). On SiC those of a C adatom over a second-layer C, which may not be the measured centre, were 2.01 eV too high (62%). Against 46 measured levels of main-group defects in bulk crystals, placed in the middle of such stacks' channels, HSE06 gave a value for 43, and was 0.13 eV off on average (7% of the gap). That missed our marks, but beat predicting no change between like cases. Against 24 measured levels of transition metals placed likewise, HSE06 was 0.18 eV off on average (13% of the gap). That passed our check. Against 9 measured levels in insulators, which are less surely assigned, HSE06 gave a value for 7, and was 0.54 eV off on average (8% of the insulator's calculated gap), mostly too low. That missed our marks, but beat predicting no change between like cases. Against 36 measured valence offsets at insulators, HSE06 was 0.73 eV off on average (36% of their size), mostly too low. That missed our marks, but beat predicting no change between like cases. HSE06's isotropic hyperfine couplings were a median of 22% from 9 measured ones. That missed our marks, but beat predicting no change between like cases. On HfO₂ on GaAs(110): Its faces' As was allowed to bond to the film's metal but not to O, which sets a large dipole. One As atom there is threefold. In HSE06 the film's bands, and probably its defects' levels with them, lie 1.1 eV lower against the channel than on a cation-terminated (001) face, and the barrier for electrons is 1.0 eV in place of 2.1."], "members": [{"member": "1.1 Å into the GaAs from interface 2, the lower (110) face of GaAs under HfO₂ (at Ga4, which was bonded to three As and one O)", "note": "In HSE06 these atoms have left their sites in the clean stack, by up to 1.8 Å: in charge −3, Hf200. The energies and levels of such a charge include that rearrangement. In HSE06's charge +1, 0 and −1 one of the stack's own H atoms has left its bond (Ga2–H104), which makes another defect. Its energy and levels include that reaction.", "HSE06": 4.59, "HISS": 5.51, "r²SCAN": 3.83}, {"member": "3.3 Å into the GaAs from interface 2, the lower (110) face of GaAs under HfO₂ (at Ga15, which was bonded to four As)", "note": "In HSE06's charge +3 and +1 a neighbouring As has moved into the vacant site and left its own, which makes another defect. So a level between such a charge and another joins two different defects. In HSE06 these atoms have left their sites in the clean stack, by up to 1.7 Å: in charge +2, As6. The energies and levels of such a charge include that rearrangement. In charge 0 the atoms ended in different forms in HSE06 and r²SCAN, so part of their difference is one of structure. A cell of twice the area moves HSE06's energy of charge +3 by -0.53 eV and +2 by -0.32 eV, so the values aren't converged to better than that. In a cell of twice the area, charge +3 and +2 relaxed to other bonds, which is part of its change there.", "HSE06": 4.8, "HISS": 5.81, "r²SCAN": 4.05}, {"member": "5.0 Å into the GaAs from interface 2, the lower (110) face of GaAs under HfO₂ (at Ga30, which was bonded to four As)", "note": "In HSE06's charge +3, +2, +1 and 0 a neighbouring As has moved into the vacant site and left its own, which makes another defect. So a level between such a charge and another joins two different defects. In charge 0 the atoms ended in different forms in HSE06 and r²SCAN, so part of their difference is one of structure.", "HSE06": 5.27, "HISS": 6.32, "r²SCAN": 4.47}, {"member": "7.1 Å into the GaAs from interface 2, the lower (110) face of GaAs under HfO₂ (at Ga42, which was bonded to four As)", "note": "In HSE06's charge +3, +2, +1 and 0 a neighbouring As has moved into the vacant site and left its own, which makes another defect. So a level between such a charge and another joins two different defects. In charge 0 the atoms ended in different forms in HSE06 and r²SCAN, so part of their difference is one of structure.", "HSE06": 5.22, "HISS": 6.29, "r²SCAN": 4.43}], "agreement": {"margin": 0.05, "all methods": {"on_each_member's_sign": {"agree": 4, "disagree": 0}, "on_each_pair's_order": {"agree": 5, "disagree": 0, "too_close_to_tell": 1}}, "HISS against HSE06": {"on_each_member's_sign": {"agree": 4, "disagree": 0}, "on_each_pair's_order": {"agree": 5, "disagree": 0, "too_close_to_tell": 1}, "mean_difference": 1.01, "mean_absolute_difference_as_percent_of_the_mean_size": 20.4, "mean_absolute_difference_in_changes_between_members_as_percent_of_their_mean_size": 19.9}, "r²SCAN against HSE06": {"on_each_member's_sign": {"agree": 4, "disagree": 0}, "on_each_pair's_order": {"agree": 5, "disagree": 0, "too_close_to_tell": 1}, "mean_difference": -0.775, "mean_absolute_difference_as_percent_of_the_mean_size": 15.6, "mean_absolute_difference_in_changes_between_members_as_percent_of_their_mean_size": 7.3}}}, {"quantity": "the level +3/+2, in eV over the valence edge of GaAs", "methods_and_checks": ["Plane-wave PAW DFT, with waves that fade out about a cutoff of 510 eV and end at 561, the one k-point (¼, ¼, ¼) and 0.01 eV of Gaussian smearing. The meta-GGA r²SCAN and the screened hybrid HSE06 each relaxed all the atoms, at a fixed lattice. Each cell is a periodic stack of 200 to 350 atoms or so, and a charge's images are corrected for in a model of layered dielectrics. Each charge has the lowest form that a search found near that site with the charge kept at the defect. Where a level lies outside the stack's gap, one of its charges is only metastable, and may lie several eV over a form that gives its carrier to the bands. A layer's band edges are calculated apart, in the same functional on a k-mesh, and lined up by the potential at its inner atoms. They are the bulk material's, and lack a thin layer's confinement, though a monolayer's are those of the lone sheet. A crystal's have r²SCAN's shift from spin–orbit coupling, which nothing else has, and a glass's lie in the tails of its bands. Against 10 measured levels of dangling bonds at Si and SiC under SiO₂, HSE06 was 0.58 eV off on average (28% of the gap). That failed our check, as it did no better between like cases than predicting no change. On Si its +1/0 levels were on average 0.31 eV too low (28%), and its 0/−1 levels 0.13 eV too high (12%). On SiC those of a C adatom over a second-layer C, which may not be the measured centre, were 2.01 eV too high (62%). Against 46 measured levels of main-group defects in bulk crystals, placed in the middle of such stacks' channels, HSE06 gave a value for 43, and was 0.13 eV off on average (7% of the gap). That missed our marks, but beat predicting no change between like cases. Against 24 measured levels of transition metals placed likewise, HSE06 was 0.18 eV off on average (13% of the gap). That passed our check. Against 9 measured levels in insulators, which are less surely assigned, HSE06 gave a value for 7, and was 0.54 eV off on average (8% of the insulator's calculated gap), mostly too low. That missed our marks, but beat predicting no change between like cases. Against 36 measured valence offsets at insulators, HSE06 was 0.73 eV off on average (36% of their size), mostly too low. That missed our marks, but beat predicting no change between like cases. HSE06's isotropic hyperfine couplings were a median of 22% from 9 measured ones. That missed our marks, but beat predicting no change between like cases. On HfO₂ on GaAs(110): Its faces' As was allowed to bond to the film's metal but not to O, which sets a large dipole. One As atom there is threefold. In HSE06 the film's bands, and probably its defects' levels with them, lie 1.1 eV lower against the channel than on a cation-terminated (001) face, and the barrier for electrons is 1.0 eV in place of 2.1."], "members": [{"member": "3.3 Å into the GaAs from interface 2, the lower (110) face of GaAs under HfO₂ (at Ga15, which was bonded to four As)", "note": "In HSE06 these two charges are never the lowest together. In HSE06's charge +3 and +1 a neighbouring As has moved into the vacant site and left its own, which makes another defect. So a level between such a charge and another joins two different defects. In HSE06 these atoms have left their sites in the clean stack, by up to 1.7 Å: in charge +2, As6. The energies and levels of such a charge include that rearrangement. In charge 0 the atoms ended in different forms in HSE06 and r²SCAN, so part of their difference is one of structure. A cell of twice the area moves HSE06's energy of charge +3 by -0.53 eV and +2 by -0.32 eV, so the values aren't converged to better than that. In a cell of twice the area, charge +3 and +2 relaxed to other bonds, which is part of its change there.", "HSE06": 0.43, "TASK": 0.24, "r²SCAN": 0.14}, {"member": "5.0 Å into the GaAs from interface 2, the lower (110) face of GaAs under HfO₂ (at Ga30, which was bonded to four As)", "note": "In HSE06 these two charges are never the lowest together. In HSE06's charge +3, +2, +1 and 0 a neighbouring As has moved into the vacant site and left its own, which makes another defect. So a level between such a charge and another joins two different defects. In charge 0 the atoms ended in different forms in HSE06 and r²SCAN, so part of their difference is one of structure.", "HSE06": 0.22, "HISS": 0.46, "TASK": -0.07, "r²SCAN": -0.04}, {"member": "7.1 Å into the GaAs from interface 2, the lower (110) face of GaAs under HfO₂ (at Ga42, which was bonded to four As)", "note": "In HSE06 these two charges are never the lowest together. In HSE06's charge +3, +2, +1 and 0 a neighbouring As has moved into the vacant site and left its own, which makes another defect. So a level between such a charge and another joins two different defects. In charge 0 the atoms ended in different forms in HSE06 and r²SCAN, so part of their difference is one of structure.", "HSE06": 0.33, "HISS": 0.53, "TASK": 0.18, "r²SCAN": 0.07}]}, {"quantity": "the level +3/+1, in eV over the valence edge of GaAs", "methods_and_checks": ["Plane-wave PAW DFT, with waves that fade out about a cutoff of 510 eV and end at 561, the one k-point (¼, ¼, ¼) and 0.01 eV of Gaussian smearing. The meta-GGA r²SCAN and the screened hybrid HSE06 each relaxed all the atoms, at a fixed lattice. Each cell is a periodic stack of 200 to 350 atoms or so, and a charge's images are corrected for in a model of layered dielectrics. Each charge has the lowest form that a search found near that site with the charge kept at the defect. Where a level lies outside the stack's gap, one of its charges is only metastable, and may lie several eV over a form that gives its carrier to the bands. A layer's band edges are calculated apart, in the same functional on a k-mesh, and lined up by the potential at its inner atoms. They are the bulk material's, and lack a thin layer's confinement, though a monolayer's are those of the lone sheet. A crystal's have r²SCAN's shift from spin–orbit coupling, which nothing else has, and a glass's lie in the tails of its bands. Against 10 measured levels of dangling bonds at Si and SiC under SiO₂, HSE06 was 0.58 eV off on average (28% of the gap). That failed our check, as it did no better between like cases than predicting no change. On Si its +1/0 levels were on average 0.31 eV too low (28%), and its 0/−1 levels 0.13 eV too high (12%). On SiC those of a C adatom over a second-layer C, which may not be the measured centre, were 2.01 eV too high (62%). Against 46 measured levels of main-group defects in bulk crystals, placed in the middle of such stacks' channels, HSE06 gave a value for 43, and was 0.13 eV off on average (7% of the gap). That missed our marks, but beat predicting no change between like cases. Against 24 measured levels of transition metals placed likewise, HSE06 was 0.18 eV off on average (13% of the gap). That passed our check. Against 9 measured levels in insulators, which are less surely assigned, HSE06 gave a value for 7, and was 0.54 eV off on average (8% of the insulator's calculated gap), mostly too low. That missed our marks, but beat predicting no change between like cases. Against 36 measured valence offsets at insulators, HSE06 was 0.73 eV off on average (36% of their size), mostly too low. That missed our marks, but beat predicting no change between like cases. HSE06's isotropic hyperfine couplings were a median of 22% from 9 measured ones. That missed our marks, but beat predicting no change between like cases. On HfO₂ on GaAs(110): Its faces' As was allowed to bond to the film's metal but not to O, which sets a large dipole. One As atom there is threefold. In HSE06 the film's bands, and probably its defects' levels with them, lie 1.1 eV lower against the channel than on a cation-terminated (001) face, and the barrier for electrons is 1.0 eV in place of 2.1."], "members": [{"member": "3.3 Å into the GaAs from interface 2, the lower (110) face of GaAs under HfO₂ (at Ga15, which was bonded to four As)", "note": "In HSE06's charge +3 and +1 a neighbouring As has moved into the vacant site and left its own, which makes another defect. So a level between such a charge and another joins two different defects. In HSE06 these atoms have left their sites in the clean stack, by up to 1.7 Å: in charge +2, As6. The energies and levels of such a charge include that rearrangement. In charge 0 the atoms ended in different forms in HSE06 and r²SCAN, so part of their difference is one of structure. A cell of twice the area moves HSE06's energy of charge +3 by -0.53 eV and +2 by -0.32 eV, so the values aren't converged to better than that. In a cell of twice the area, charge +3 and +2 relaxed to other bonds, which is part of its change there.", "HSE06": 0.12, "HISS": 0.33, "TASK": 0.0, "r²SCAN": -0.13}, {"member": "5.0 Å into the GaAs from interface 2, the lower (110) face of GaAs under HfO₂ (at Ga30, which was bonded to four As)", "note": "In HSE06's charge +3, +2, +1 and 0 a neighbouring As has moved into the vacant site and left its own, which makes another defect. So a level between such a charge and another joins two different defects. In charge 0 the atoms ended in different forms in HSE06 and r²SCAN, so part of their difference is one of structure.", "HSE06": -0.1, "HISS": 0.15, "TASK": -0.35, "r²SCAN": -0.31}, {"member": "7.1 Å into the GaAs from interface 2, the lower (110) face of GaAs under HfO₂ (at Ga42, which was bonded to four As)", "note": "In HSE06's charge +3, +2, +1 and 0 a neighbouring As has moved into the vacant site and left its own, which makes another defect. So a level between such a charge and another joins two different defects. In charge 0 the atoms ended in different forms in HSE06 and r²SCAN, so part of their difference is one of structure.", "HSE06": 0.04, "HISS": 0.27, "TASK": -0.2, "r²SCAN": -0.17}], "agreement": {"margin": 0.05, "HISS against HSE06": {"on_each_member's_sign": {"agree": 1, "disagree": 1, "too_close_to_tell": 1}, "on_each_pair's_order": {"agree": 3, "disagree": 0}, "mean_difference": 0.23, "mean_absolute_difference_as_percent_of_the_mean_size": 265.4, "mean_absolute_difference_in_changes_between_members_as_percent_of_their_mean_size": 18.2}, "TASK against HSE06": {"on_each_member's_sign": {"agree": 1, "disagree": 0, "too_close_to_tell": 2}, "on_each_pair's_order": {"agree": 3, "disagree": 0}, "mean_difference": -0.203, "mean_absolute_difference_as_percent_of_the_mean_size": 234.6, "mean_absolute_difference_in_changes_between_members_as_percent_of_their_mean_size": 59.1}, "r²SCAN against HSE06": {"on_each_member's_sign": {"agree": 1, "disagree": 1, "too_close_to_tell": 1}, "on_each_pair's_order": {"agree": 2, "disagree": 0, "too_close_to_tell": 1}, "mean_difference": -0.223, "mean_absolute_difference_as_percent_of_the_mean_size": 257.7, "mean_absolute_difference_in_changes_between_members_as_percent_of_their_mean_size": 18.2}}}, {"quantity": "the level +2/+1, in eV over the valence edge of GaAs", "methods_and_checks": ["Plane-wave PAW DFT, with waves that fade out about a cutoff of 510 eV and end at 561, the one k-point (¼, ¼, ¼) and 0.01 eV of Gaussian smearing. The meta-GGA r²SCAN and the screened hybrid HSE06 each relaxed all the atoms, at a fixed lattice. Each cell is a periodic stack of 200 to 350 atoms or so, and a charge's images are corrected for in a model of layered dielectrics. Each charge has the lowest form that a search found near that site with the charge kept at the defect. Where a level lies outside the stack's gap, one of its charges is only metastable, and may lie several eV over a form that gives its carrier to the bands. A layer's band edges are calculated apart, in the same functional on a k-mesh, and lined up by the potential at its inner atoms. They are the bulk material's, and lack a thin layer's confinement, though a monolayer's are those of the lone sheet. A crystal's have r²SCAN's shift from spin–orbit coupling, which nothing else has, and a glass's lie in the tails of its bands. Against 10 measured levels of dangling bonds at Si and SiC under SiO₂, HSE06 was 0.58 eV off on average (28% of the gap). That failed our check, as it did no better between like cases than predicting no change. On Si its +1/0 levels were on average 0.31 eV too low (28%), and its 0/−1 levels 0.13 eV too high (12%). On SiC those of a C adatom over a second-layer C, which may not be the measured centre, were 2.01 eV too high (62%). Against 46 measured levels of main-group defects in bulk crystals, placed in the middle of such stacks' channels, HSE06 gave a value for 43, and was 0.13 eV off on average (7% of the gap). That missed our marks, but beat predicting no change between like cases. Against 24 measured levels of transition metals placed likewise, HSE06 was 0.18 eV off on average (13% of the gap). That passed our check. Against 9 measured levels in insulators, which are less surely assigned, HSE06 gave a value for 7, and was 0.54 eV off on average (8% of the insulator's calculated gap), mostly too low. That missed our marks, but beat predicting no change between like cases. Against 36 measured valence offsets at insulators, HSE06 was 0.73 eV off on average (36% of their size), mostly too low. That missed our marks, but beat predicting no change between like cases. HSE06's isotropic hyperfine couplings were a median of 22% from 9 measured ones. That missed our marks, but beat predicting no change between like cases. On HfO₂ on GaAs(110): Its faces' As was allowed to bond to the film's metal but not to O, which sets a large dipole. One As atom there is threefold. In HSE06 the film's bands, and probably its defects' levels with them, lie 1.1 eV lower against the channel than on a cation-terminated (001) face, and the barrier for electrons is 1.0 eV in place of 2.1."], "members": [{"member": "3.3 Å into the GaAs from interface 2, the lower (110) face of GaAs under HfO₂ (at Ga15, which was bonded to four As)", "note": "In HSE06 these two charges are never the lowest together. In HSE06's charge +3 and +1 a neighbouring As has moved into the vacant site and left its own, which makes another defect. So a level between such a charge and another joins two different defects. In HSE06 these atoms have left their sites in the clean stack, by up to 1.7 Å: in charge +2, As6. The energies and levels of such a charge include that rearrangement. In charge 0 the atoms ended in different forms in HSE06 and r²SCAN, so part of their difference is one of structure. A cell of twice the area moves HSE06's energy of charge +3 by -0.53 eV and +2 by -0.32 eV, so the values aren't converged to better than that. In a cell of twice the area, charge +3 and +2 relaxed to other bonds, which is part of its change there.", "HSE06": -0.19, "HISS": -0.01, "TASK": -0.24, "r²SCAN": -0.41}, {"member": "5.0 Å into the GaAs from interface 2, the lower (110) face of GaAs under HfO₂ (at Ga30, which was bonded to four As)", "note": "In HSE06 these two charges are never the lowest together. In HSE06's charge +3, +2, +1 and 0 a neighbouring As has moved into the vacant site and left its own, which makes another defect. So a level between such a charge and another joins two different defects. In charge 0 the atoms ended in different forms in HSE06 and r²SCAN, so part of their difference is one of structure.", "HSE06": -0.41, "HISS": -0.17, "r²SCAN": -0.57}, {"member": "7.1 Å into the GaAs from interface 2, the lower (110) face of GaAs under HfO₂ (at Ga42, which was bonded to four As)", "note": "In HSE06 these two charges are never the lowest together. In HSE06's charge +3, +2, +1 and 0 a neighbouring As has moved into the vacant site and left its own, which makes another defect. So a level between such a charge and another joins two different defects. In charge 0 the atoms ended in different forms in HSE06 and r²SCAN, so part of their difference is one of structure.", "HSE06": -0.26, "HISS": 0.01, "TASK": -0.58, "r²SCAN": -0.41}]}, {"quantity": "the level +1/−2, in eV over the valence edge of GaAs", "methods_and_checks": ["Plane-wave PAW DFT, with waves that fade out about a cutoff of 510 eV and end at 561, the one k-point (¼, ¼, ¼) and 0.01 eV of Gaussian smearing. The meta-GGA r²SCAN and the screened hybrid HSE06 each relaxed all the atoms, at a fixed lattice. Each cell is a periodic stack of 200 to 350 atoms or so, and a charge's images are corrected for in a model of layered dielectrics. Each charge has the lowest form that a search found near that site with the charge kept at the defect. Where a level lies outside the stack's gap, one of its charges is only metastable, and may lie several eV over a form that gives its carrier to the bands. A layer's band edges are calculated apart, in the same functional on a k-mesh, and lined up by the potential at its inner atoms. They are the bulk material's, and lack a thin layer's confinement, though a monolayer's are those of the lone sheet. A crystal's have r²SCAN's shift from spin–orbit coupling, which nothing else has, and a glass's lie in the tails of its bands. Against 10 measured levels of dangling bonds at Si and SiC under SiO₂, HSE06 was 0.58 eV off on average (28% of the gap). That failed our check, as it did no better between like cases than predicting no change. On Si its +1/0 levels were on average 0.31 eV too low (28%), and its 0/−1 levels 0.13 eV too high (12%). On SiC those of a C adatom over a second-layer C, which may not be the measured centre, were 2.01 eV too high (62%). Against 46 measured levels of main-group defects in bulk crystals, placed in the middle of such stacks' channels, HSE06 gave a value for 43, and was 0.13 eV off on average (7% of the gap). That missed our marks, but beat predicting no change between like cases. Against 24 measured levels of transition metals placed likewise, HSE06 was 0.18 eV off on average (13% of the gap). That passed our check. Against 9 measured levels in insulators, which are less surely assigned, HSE06 gave a value for 7, and was 0.54 eV off on average (8% of the insulator's calculated gap), mostly too low. That missed our marks, but beat predicting no change between like cases. Against 36 measured valence offsets at insulators, HSE06 was 0.73 eV off on average (36% of their size), mostly too low. That missed our marks, but beat predicting no change between like cases. HSE06's isotropic hyperfine couplings were a median of 22% from 9 measured ones. That missed our marks, but beat predicting no change between like cases. On HfO₂ on GaAs(110): Its faces' As was allowed to bond to the film's metal but not to O, which sets a large dipole. One As atom there is threefold. In HSE06 the film's bands, and probably its defects' levels with them, lie 1.1 eV lower against the channel than on a cation-terminated (001) face, and the barrier for electrons is 1.0 eV in place of 2.1."], "members": [{"member": "3.3 Å into the GaAs from interface 2, the lower (110) face of GaAs under HfO₂ (at Ga15, which was bonded to four As)", "note": "In HSE06's charge +3 and +1 a neighbouring As has moved into the vacant site and left its own, which makes another defect. So a level between such a charge and another joins two different defects. In HSE06 these atoms have left their sites in the clean stack, by up to 1.7 Å: in charge +2, As6. The energies and levels of such a charge include that rearrangement. In charge 0 the atoms ended in different forms in HSE06 and r²SCAN, so part of their difference is one of structure. A cell of twice the area moves HSE06's energy of charge +3 by -0.53 eV and +2 by -0.32 eV, so the values aren't converged to better than that. In a cell of twice the area, charge +3 and +2 relaxed to other bonds, which is part of its change there.", "HSE06": 0.44, "HISS": 0.59, "TASK": 0.25, "r²SCAN": 0.16}, {"member": "5.0 Å into the GaAs from interface 2, the lower (110) face of GaAs under HfO₂ (at Ga30, which was bonded to four As)", "note": "In HSE06's charge +3, +2, +1 and 0 a neighbouring As has moved into the vacant site and left its own, which makes another defect. So a level between such a charge and another joins two different defects. In charge 0 the atoms ended in different forms in HSE06 and r²SCAN, so part of their difference is one of structure.", "HSE06": 0.48, "HISS": 0.63, "TASK": 0.31, "r²SCAN": 0.2}, {"member": "7.1 Å into the GaAs from interface 2, the lower (110) face of GaAs under HfO₂ (at Ga42, which was bonded to four As)", "note": "In HSE06's charge +3, +2, +1 and 0 a neighbouring As has moved into the vacant site and left its own, which makes another defect. So a level between such a charge and another joins two different defects. In charge 0 the atoms ended in different forms in HSE06 and r²SCAN, so part of their difference is one of structure.", "HSE06": 0.42, "HISS": 0.58, "TASK": 0.25, "r²SCAN": 0.13}], "agreement": {"margin": 0.05, "HISS against HSE06": {"on_each_member's_sign": {"agree": 3, "disagree": 0}, "on_each_pair's_order": {"agree": 0, "disagree": 0, "too_close_to_tell": 3}, "mean_difference": 0.153, "mean_absolute_difference_as_percent_of_the_mean_size": 34.3, "mean_absolute_difference_in_changes_between_members_as_percent_of_their_mean_size": null}, "TASK against HSE06": {"on_each_member's_sign": {"agree": 3, "disagree": 0}, "on_each_pair's_order": {"agree": 1, "disagree": 0, "too_close_to_tell": 2}, "mean_difference": -0.177, "mean_absolute_difference_as_percent_of_the_mean_size": 39.6, "mean_absolute_difference_in_changes_between_members_as_percent_of_their_mean_size": null}, "r²SCAN against HSE06": {"on_each_member's_sign": {"agree": 3, "disagree": 0}, "on_each_pair's_order": {"agree": 1, "disagree": 0, "too_close_to_tell": 2}, "mean_difference": -0.283, "mean_absolute_difference_as_percent_of_the_mean_size": 63.4, "mean_absolute_difference_in_changes_between_members_as_percent_of_their_mean_size": null}}}, {"quantity": "the formation energy of charge +3, in eV, with atoms exchanged with their elements and the Fermi level at the valence edge of GaAs", "methods_and_checks": ["Plane-wave PAW DFT, with waves that fade out about a cutoff of 510 eV and end at 561, the one k-point (¼, ¼, ¼) and 0.01 eV of Gaussian smearing. The meta-GGA r²SCAN and the screened hybrid HSE06 each relaxed all the atoms, at a fixed lattice. Each cell is a periodic stack of 200 to 350 atoms or so, and a charge's images are corrected for in a model of layered dielectrics. Each charge has the lowest form that a search found near that site with the charge kept at the defect. Where a level lies outside the stack's gap, one of its charges is only metastable, and may lie several eV over a form that gives its carrier to the bands. A layer's band edges are calculated apart, in the same functional on a k-mesh, and lined up by the potential at its inner atoms. They are the bulk material's, and lack a thin layer's confinement, though a monolayer's are those of the lone sheet. A crystal's have r²SCAN's shift from spin–orbit coupling, which nothing else has, and a glass's lie in the tails of its bands. Against 10 measured levels of dangling bonds at Si and SiC under SiO₂, HSE06 was 0.58 eV off on average (28% of the gap). That failed our check, as it did no better between like cases than predicting no change. On Si its +1/0 levels were on average 0.31 eV too low (28%), and its 0/−1 levels 0.13 eV too high (12%). On SiC those of a C adatom over a second-layer C, which may not be the measured centre, were 2.01 eV too high (62%). Against 46 measured levels of main-group defects in bulk crystals, placed in the middle of such stacks' channels, HSE06 gave a value for 43, and was 0.13 eV off on average (7% of the gap). That missed our marks, but beat predicting no change between like cases. Against 24 measured levels of transition metals placed likewise, HSE06 was 0.18 eV off on average (13% of the gap). That passed our check. Against 9 measured levels in insulators, which are less surely assigned, HSE06 gave a value for 7, and was 0.54 eV off on average (8% of the insulator's calculated gap), mostly too low. That missed our marks, but beat predicting no change between like cases. Against 36 measured valence offsets at insulators, HSE06 was 0.73 eV off on average (36% of their size), mostly too low. That missed our marks, but beat predicting no change between like cases. HSE06's isotropic hyperfine couplings were a median of 22% from 9 measured ones. That missed our marks, but beat predicting no change between like cases. On HfO₂ on GaAs(110): Its faces' As was allowed to bond to the film's metal but not to O, which sets a large dipole. One As atom there is threefold. In HSE06 the film's bands, and probably its defects' levels with them, lie 1.1 eV lower against the channel than on a cation-terminated (001) face, and the barrier for electrons is 1.0 eV in place of 2.1."], "members": [{"member": "3.3 Å into the GaAs from interface 2, the lower (110) face of GaAs under HfO₂ (at Ga15, which was bonded to four As)", "note": "In HSE06's charge +3 and +1 a neighbouring As has moved into the vacant site and left its own, which makes another defect. So a level between such a charge and another joins two different defects. In HSE06 these atoms have left their sites in the clean stack, by up to 1.7 Å: in charge +2, As6. The energies and levels of such a charge include that rearrangement. In charge 0 the atoms ended in different forms in HSE06 and r²SCAN, so part of their difference is one of structure. A cell of twice the area moves HSE06's energy of charge +3 by -0.53 eV and +2 by -0.32 eV, so the values aren't converged to better than that. In a cell of twice the area, charge +3 and +2 relaxed to other bonds, which is part of its change there.", "HSE06": 2.6, "HISS": 2.53, "r²SCAN": 3.36}, {"member": "5.0 Å into the GaAs from interface 2, the lower (110) face of GaAs under HfO₂ (at Ga30, which was bonded to four As)", "note": "In HSE06's charge +3, +2, +1 and 0 a neighbouring As has moved into the vacant site and left its own, which makes another defect. So a level between such a charge and another joins two different defects. In charge 0 the atoms ended in different forms in HSE06 and r²SCAN, so part of their difference is one of structure.", "HSE06": 3.31, "HISS": 3.19, "r²SCAN": 3.97}, {"member": "7.1 Å into the GaAs from interface 2, the lower (110) face of GaAs under HfO₂ (at Ga42, which was bonded to four As)", "note": "In HSE06's charge +3, +2, +1 and 0 a neighbouring As has moved into the vacant site and left its own, which makes another defect. So a level between such a charge and another joins two different defects. In charge 0 the atoms ended in different forms in HSE06 and r²SCAN, so part of their difference is one of structure.", "HSE06": 3.22, "HISS": 3.13, "r²SCAN": 3.88}], "agreement": {"margin": 0.05, "all methods": {"on_each_member's_sign": {"agree": 3, "disagree": 0}, "on_each_pair's_order": {"agree": 3, "disagree": 0}}, "HISS against HSE06": {"on_each_member's_sign": {"agree": 3, "disagree": 0}, "on_each_pair's_order": {"agree": 3, "disagree": 0}, "mean_difference": -0.0933, "mean_absolute_difference_as_percent_of_the_mean_size": 3.1, "mean_absolute_difference_in_changes_between_members_as_percent_of_their_mean_size": 7.0}, "r²SCAN against HSE06": {"on_each_member's_sign": {"agree": 3, "disagree": 0}, "on_each_pair's_order": {"agree": 3, "disagree": 0}, "mean_difference": 0.693, "mean_absolute_difference_as_percent_of_the_mean_size": 22.8, "mean_absolute_difference_in_changes_between_members_as_percent_of_their_mean_size": 14.1}}}, {"quantity": "the formation energy of charge +2, in eV, with atoms exchanged with their elements and the Fermi level at the valence edge of GaAs", "methods_and_checks": ["Plane-wave PAW DFT, with waves that fade out about a cutoff of 510 eV and end at 561, the one k-point (¼, ¼, ¼) and 0.01 eV of Gaussian smearing. The meta-GGA r²SCAN and the screened hybrid HSE06 each relaxed all the atoms, at a fixed lattice. Each cell is a periodic stack of 200 to 350 atoms or so, and a charge's images are corrected for in a model of layered dielectrics. Each charge has the lowest form that a search found near that site with the charge kept at the defect. Where a level lies outside the stack's gap, one of its charges is only metastable, and may lie several eV over a form that gives its carrier to the bands. A layer's band edges are calculated apart, in the same functional on a k-mesh, and lined up by the potential at its inner atoms. They are the bulk material's, and lack a thin layer's confinement, though a monolayer's are those of the lone sheet. A crystal's have r²SCAN's shift from spin–orbit coupling, which nothing else has, and a glass's lie in the tails of its bands. Against 10 measured levels of dangling bonds at Si and SiC under SiO₂, HSE06 was 0.58 eV off on average (28% of the gap). That failed our check, as it did no better between like cases than predicting no change. On Si its +1/0 levels were on average 0.31 eV too low (28%), and its 0/−1 levels 0.13 eV too high (12%). On SiC those of a C adatom over a second-layer C, which may not be the measured centre, were 2.01 eV too high (62%). Against 46 measured levels of main-group defects in bulk crystals, placed in the middle of such stacks' channels, HSE06 gave a value for 43, and was 0.13 eV off on average (7% of the gap). That missed our marks, but beat predicting no change between like cases. Against 24 measured levels of transition metals placed likewise, HSE06 was 0.18 eV off on average (13% of the gap). That passed our check. Against 9 measured levels in insulators, which are less surely assigned, HSE06 gave a value for 7, and was 0.54 eV off on average (8% of the insulator's calculated gap), mostly too low. That missed our marks, but beat predicting no change between like cases. Against 36 measured valence offsets at insulators, HSE06 was 0.73 eV off on average (36% of their size), mostly too low. That missed our marks, but beat predicting no change between like cases. HSE06's isotropic hyperfine couplings were a median of 22% from 9 measured ones. That missed our marks, but beat predicting no change between like cases. On HfO₂ on GaAs(110): Its faces' As was allowed to bond to the film's metal but not to O, which sets a large dipole. One As atom there is threefold. In HSE06 the film's bands, and probably its defects' levels with them, lie 1.1 eV lower against the channel than on a cation-terminated (001) face, and the barrier for electrons is 1.0 eV in place of 2.1."], "members": [{"member": "3.3 Å into the GaAs from interface 2, the lower (110) face of GaAs under HfO₂ (at Ga15, which was bonded to four As)", "note": "In HSE06's charge +3 and +1 a neighbouring As has moved into the vacant site and left its own, which makes another defect. So a level between such a charge and another joins two different defects. In HSE06 these atoms have left their sites in the clean stack, by up to 1.7 Å: in charge +2, As6. The energies and levels of such a charge include that rearrangement. In charge 0 the atoms ended in different forms in HSE06 and r²SCAN, so part of their difference is one of structure. A cell of twice the area moves HSE06's energy of charge +3 by -0.53 eV and +2 by -0.32 eV, so the values aren't converged to better than that. In a cell of twice the area, charge +3 and +2 relaxed to other bonds, which is part of its change there.", "HSE06": 3.03, "HISS": 3.19, "r²SCAN": 3.5}, {"member": "5.0 Å into the GaAs from interface 2, the lower (110) face of GaAs under HfO₂ (at Ga30, which was bonded to four As)", "note": "In HSE06's charge +3, +2, +1 and 0 a neighbouring As has moved into the vacant site and left its own, which makes another defect. So a level between such a charge and another joins two different defects. In charge 0 the atoms ended in different forms in HSE06 and r²SCAN, so part of their difference is one of structure.", "HSE06": 3.52, "HISS": 3.65, "r²SCAN": 3.93}, {"member": "7.1 Å into the GaAs from interface 2, the lower (110) face of GaAs under HfO₂ (at Ga42, which was bonded to four As)", "note": "In HSE06's charge +3, +2, +1 and 0 a neighbouring As has moved into the vacant site and left its own, which makes another defect. So a level between such a charge and another joins two different defects. In charge 0 the atoms ended in different forms in HSE06 and r²SCAN, so part of their difference is one of structure.", "HSE06": 3.55, "HISS": 3.66, "r²SCAN": 3.95}], "agreement": {"margin": 0.05, "all methods": {"on_each_member's_sign": {"agree": 3, "disagree": 0}, "on_each_pair's_order": {"agree": 2, "disagree": 0, "too_close_to_tell": 1}}, "HISS against HSE06": {"on_each_member's_sign": {"agree": 3, "disagree": 0}, "on_each_pair's_order": {"agree": 2, "disagree": 0, "too_close_to_tell": 1}, "mean_difference": 0.133, "mean_absolute_difference_as_percent_of_the_mean_size": 4.0, "mean_absolute_difference_in_changes_between_members_as_percent_of_their_mean_size": 9.6}, "r²SCAN against HSE06": {"on_each_member's_sign": {"agree": 3, "disagree": 0}, "on_each_pair's_order": {"agree": 2, "disagree": 0, "too_close_to_tell": 1}, "mean_difference": 0.427, "mean_absolute_difference_as_percent_of_the_mean_size": 12.7, "mean_absolute_difference_in_changes_between_members_as_percent_of_their_mean_size": 13.5}}}]}